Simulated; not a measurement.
{"formula": "VPO4", "space_group": "Cc", "property": "band gap", "method": {"name": "HSE06, without phonons or spin–orbit coupling", "program": "dft", "known_error": "In our tests on seven magnetic oxides of Ti or V, HSE06's gap was 0.9 to 2.2 eV wider than the measured one."}, "notes": ["The least direct gap is taken within one spin.", "HSE06's band edges were sought on its k-mesh, at points where the ground state's bands lie at or near their edges, and where its own levels pointed to a narrower gap. So a place that symmetry doesn't fix is usually taken from those bands, and is only rough.", "Excitations within a partly filled d shell can absorb light far below this gap.", "Coordinates of k are in the reciprocal axes of the conventional cell.", "The remaining notes are on the crystal's structure and ground state.", "r²SCAN+U can choose the wrong magnetic order, or give one to a crystal that really has none."], "caution": "The crystal's structure or ground state is in some doubt; see the notes after the results.", "values": {"band_gap_eV": 3.57, "gap_type": "indirect", "valence_top_at": "near k = (0.66, 0.01, −0.28)", "conduction_bottom_at": "near k = (0.04, 0, −0.31)", "least_direct_gap_eV": 3.61, "least_direct_gap_at": "near k = (0.7, 0, −0.3)", "sizes_of_the_largest_moments_within_atomic_spheres_μB": {"V": 1.59}}, "measured": ["Measured on VPO4 (Cmcm): ordered moment 0.8 μB (for V, at 2 K, by neutron diffraction, on a powder).", "Measured on VPO4 (Cmcm): ordered moment 0.8 μB (for V, 2 K, neutron powder diffraction)."], "structure": {"cell": {"a": 5.738, "b": 9.112, "c": 5.296, "beta": 120.46}, "sites": [["V", "4a", 0, 0.1176, 0], ["P", "4a", 0.0298, 0.3713, 0.5277], ["O", "4a", 0.1077, 0.2836, 0.3316], ["O", "4a", 0.2672, 0.0371, 0.8672], ["O", "4a", 0.2875, 0.4702, 0.6767], ["O", "4a", 0.502, 0.2178, 0.2503]], "relaxed_in": "r²SCAN+U (U = 1 eV on V)", "starting_structure": "a calculated one from the Alexandria database"}, "ground_state": {"method": "r²SCAN+U", "program": "dft", "energy_above_hull_meV_per_atom": 94, "band_gap_eV": 1.92, "magnetic_order": "ferromagnetic", "kind_of_order_is_decided_in_this_method": false}, "notes_on_the_results": {"notes": ["Both edges belong to the majority spin.", "The remaining notes are on the crystal's structure and ground state.", "The crystal lies 94 meV per atom above another structure of this formula, a measured one (COD 8103857) in space group Cmcm.", "The magnetic order is undecided, since the lowest states are too close to rank with confidence.", "The gap depends on the order: in r²SCAN+U and on the same k-points, another state, with opposed spins and no net moment, has a gap that is 0.37 eV wider."]}, "run_times": {"this_property": ["HSE06 single point with band energies (12 atoms, 60 k-points, bands at 7 k-points, spin-polarised): 20 s on 16 vCPUs (AMD EPYC)."]}}